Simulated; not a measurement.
{"material": "amorphous GaLuO₃ on 4H-SiC", "family": "amorphous insulators on GaN and silicon carbide", "design": {"channel": "4H-SiC", "host": "Ga", "guest": "Lu", "share": 0.5, "nitrogen": 0}, "what": "one cell of amorphous GaLuO₃", "formula": "Ga22Lu22O66", "method": "Quenched from the melt with the learned potential PET-MAD, which also gave the vibrations, and relaxed with its cell in r²SCAN (our DFT code). The gap with vibrations is from one snapshot, so its difference from the gap at rest is noisy. A gap is at Γ. It passes over one filled level for every 20 anions, and up to as many empty ones that are spread over fewer than ten atoms. The optical permittivity is from r²SCAN in VASP.", "check_against_measurements": {"summary": "Barriers for holes were compared with 18 photoemission values from three groups, mostly of simple oxides on GaN. A change of insulator within one group's values was 0.63 eV off, against 1.03 eV for predicting no change, but among the metal oxides alone it was hardly better than predicting no change. Barriers for electrons failed the same check (1.6 eV off, no better than no change), and oxynitrides, the interface's own dipole and the other properties are unchecked.", "properties": {"barrier for holes": {"bar": "missed, with an error in a change of 0.63 eV, where 0.5 was allowed and predicting no change gives 1.03", "least_change_taken_as_resolved": "0.65 eV"}}, "failed": {"barrier for electrons": "an error in a change of 1.63 eV, against a bar of 0.50 and 1.60 for predicting no change"}}, "known_limit": "Against 12 measured cases on GaN and SiC, ten of this method's conduction edges were within about 0.8 eV, as often high as low. MgO's was about 3 eV too low, and that of an oxide of Al and Ti 1.5 eV too high. So a change in the barrier for electrons between insulators was no better than predicting none.", "caveats": ["By our own rule, a cell is partly crystallised if its cations' strongest Bragg peak is over half a perfect crystal's. Glassy ones have 0.15 to 0.4 of it, and some lie between.", "The hybrid's gaps of these glasses can miss those of real films by about 2 eV either way. Silica's is 9.9 eV against a measured 8.9 (Afanas'ev and Stesmans, 2000), and MgO's barriers on GaN are 2.3 eV for holes and 0.1 for electrons, against a measured 1.2 and 2.8 (Supardan and colleagues, 2019)."], "quench_ps": 13.8, "partly_crystallised": false, "density_g_cm3": 7.447, "optical_permittivity_zz": 3.612, "gap_ev": {"r2scan": 3.094, "hse06": 4.256, "dielectric_dependent_pbe0": 5.25, "dielectric_dependent_pbe0_with_vibrations": 5.008}, "cations": {"Ga": {"anions_around": 4.545, "median_bond_angstrom": 1.902}, "Lu": {"anions_around": 6.364, "median_bond_angstrom": 2.253}}, "largest_force_left_ev_angstrom": 0.035, "structure_from_learned_potential": {"lattice_angstrom": [[11.296, 0.0, 0.0], [0.0, 11.296, 0.0], [0.0, 0.0, 11.296]], "sites_fractional": [["Ga", 0.5172, 0.3874, 0.0029], ["O", 0.6712, 0.9444, 0.6771], ["O", 0.2019, 0.0719, 0.2865], ["Lu", 0.5929, 0.0906, 0.1747], ["O", 0.1639, 0.656, 0.9177], ["Lu", 0.7725, 0.8919, 0.8359], ["O", 0.4291, 0.8322, 0.6663], ["O", 0.7872, 0.6628, 0.2509], ["Lu", 0.0206, 0.7601, 0.0553], ["O", 0.426, 0.0057, 0.0813], ["O", 0.281, 0.5435, 0.734], ["O", 0.4917, 0.055, 0.8311], ["O", 0.695, 0.9267, 0.2688], ["Lu", 0.8367, 0.219, 0.938], ["O", 0.8506, 0.8399, 0.0998], ["Ga", 0.8266, 0.0026, 0.0954], ["Lu", 0.7985, 0.0761, 0.5984], ["Lu", 0.024, 0.4861, 0.8926], ["Lu", 0.0924, 0.0719, 0.1273], ["O", 0.033, 0.1811, 0.9712], ["Lu", 0.8188, 0.2704, 0.3248], ["O", 0.3531, 0.2782, 0.6725], ["O", 0.6367, 0.4132, 0.1129], ["Lu", 0.8748, 0.8475, 0.3025], ["O", 0.5445, 0.4832, 0.3527], ["Ga", 0.3689, 0.1504, 0.0432], ["O", 0.9793, 0.8096, 0.8561], ["Ga", 0.6642, 0.3258, 0.7213], ["O", 0.0161, 0.7272, 0.2567], ["Lu", 0.9298, 0.7853, 0.6202], ["O", 0.4677, 0.0099, 0.336], ["O", 0.5149, 0.2203, 0.0526], ["Lu", 0.5936, 0.7356, 0.6565], ["Ga", 0.4952, 0.6498, 0.4011], ["Lu", 0.4981, 0.1737, 0.469], ["O", 0.7601, 0.4529, 0.6896], ["Ga", 0.1222, 0.4051, 0.4119], ["Ga", 0.2614, 0.4643, 0.1458], ["O", 0.5855, 0.8241, 0.851], ["O", 0.1043, 0.3307, 0.7967], ["O", 0.199, 0.4334, 0.9895], ["O", 0.8651, 0.029, 0.9359], ["Ga", 0.9278, 0.5904, 0.336], ["O", 0.7791, 0.7343, 0.7236], ["O", 0.656, 0.9542, 0.0399], ["Lu", 0.1306, 0.561, 0.6089], ["Ga", 0.3793, 0.7303, 0.1521], ["O", 0.3393, 0.648, 0.4449], ["O", 0.9243, 0.9054, 0.4737], ["O", 0.5685, 0.3264, 0.5802], ["Ga", 0.1681, 0.2719, 0.9373], ["Ga", 0.5252, 0.3617, 0.2452], ["O", 0.905, 0.9642, 0.7086], ["Ga", 0.543, 0.6673, 0.9185], ["O", 0.1301, 0.0759, 0.6154], ["O", 0.1764, 0.3848, 0.2562], ["Ga", 0.2877, 0.5494, 0.8939], ["O", 0.9729, 0.5637, 0.7308], ["O", 0.0889, 0.5666, 0.4074], ["O", 0.2452, 0.4241, 0.5285], ["O", 0.233, 0.2103, 0.11], ["Lu", 0.7981, 0.5154, 0.1125], ["Ga", 0.8792, 0.4757, 0.5779], ["O", 0.4072, 0.4002, 0.1352], ["O", 0.7768, 0.1611, 0.1213], ["O", 0.0219, 0.398, 0.5583], ["Lu", 0.6636, 0.7721, 0.1437], ["O", 0.5398, 0.3271, 0.8367], ["Lu", 0.0552, 0.0553, 0.4386], ["Ga", 0.314, 0.9573, 0.3205], ["O", 0.9023, 0.4406, 0.2584], ["O", 0.7616, 0.2001, 0.7529], ["O", 0.7826, 0.399, 0.4612], ["O", 0.1219, 0.7506, 0.6379], ["O", 0.8956, 0.1609, 0.4544], ["Ga", 0.1319, 0.7683, 0.8043], ["O", 0.5919, 0.781, 0.4641], ["Ga", 0.5097, 0.9319, 0.9567], ["Ga", 0.6004, 0.9278, 0.4042], ["O", 0.4108, 0.0574, 0.591], ["Ga", 0.5119, 0.9721, 0.6893], ["O", 0.2112, 0.8951, 0.4373], ["Ga", 0.4283, 0.2042, 0.7934], ["O", 0.511, 0.7086, 0.2454], ["O", 0.2805, 0.8396, 0.2175], ["O", 0.5515, 0.5735, 0.5533], ["O", 0.4004, 0.2567, 0.3293], ["Lu", 0.4029, 0.458, 0.6193], ["O", 0.8491, 0.4067, 0.9349], ["O", 0.1402, 0.2383, 0.4235], ["Lu", 0.7807, 0.58, 0.8306], ["O", 0.5911, 0.5901, 0.7844], ["O", 0.947, 0.0157, 0.231], ["O", 0.4353, 0.5386, 0.9561], ["O", 0.4624, 0.7745, 0.0213], ["Lu", 0.1656, 0.2628, 0.6265], ["O", 0.8861, 0.6259, 0.4989], ["O", 0.2568, 0.6226, 0.1693], ["Ga", 0.2468, 0.2355, 0.2873], ["O", 0.6879, 0.6427, 0.0011], ["O", 0.2034, 0.9121, 0.797], ["Ga", 0.6347, 0.4501, 0.4842], ["O", 0.0985, 0.9319, 0.0202], ["O", 0.6499, 0.0629, 0.4803], ["O", 0.6276, 0.2411, 0.3069], ["Lu", 0.041, 0.0001, 0.8459], ["O", 0.3017, 0.1861, 0.8967], ["Lu", 0.2652, 0.9231, 0.6189], ["Lu", 0.1961, 0.7152, 0.3447], ["O", 0.9302, 0.6042, 0.0032]]}, "structure_after_r2scan": {"lattice_angstrom": [[11.21, -0.187, -0.22], [-0.187, 11.394, -0.156], [-0.22, -0.156, 11.252]], "sites_fractional": [["Ga", 0.5138, 0.3769, 0.9998], ["O", 0.6738, 0.9477, 0.6829], ["O", 0.2017, 0.0738, 0.2873], ["Lu", 0.5925, 0.0872, 0.1721], ["O", 0.1587, 0.6534, 0.9248], ["Lu", 0.768, 0.8911, 0.8402], ["O", 0.4296, 0.8602, 0.6389], ["O", 0.7854, 0.6606, 0.2487], ["Lu", 0.0172, 0.7593, 0.0551], ["O", 0.4249, 0.9973, 0.0817], ["O", 0.2807, 0.5708, 0.7397], ["O", 0.4891, 0.0468, 0.8462], ["O", 0.6947, 0.9238, 0.2667], ["Lu", 0.8366, 0.2102, 0.9403], ["O", 0.8493, 0.8361, 0.0994], ["Ga", 0.8218, 0.9966, 0.102], ["Lu", 0.8086, 0.0715, 0.5987], ["Lu", 0.0174, 0.4816, 0.89], ["Lu", 0.0853, 0.0752, 0.1274], ["O", 0.0351, 0.1772, 0.9662], ["Lu", 0.8213, 0.2743, 0.3318], ["O", 0.3387, 0.3124, 0.7094], ["O", 0.6385, 0.4057, 0.1106], ["Lu", 0.8751, 0.8446, 0.3063], ["O", 0.557, 0.485, 0.3426], ["Ga", 0.3633, 0.1354, 0.0358], ["O", 0.9831, 0.8066, 0.8516], ["Ga", 0.667, 0.3189, 0.7224], ["O", 0.013, 0.7249, 0.256], ["Lu", 0.9294, 0.7864, 0.6259], ["O", 0.4646, 0.0092, 0.3441], ["O", 0.507, 0.2166, 0.0614], ["Lu", 0.5842, 0.7443, 0.6483], ["Ga", 0.5014, 0.6454, 0.3891], ["Lu", 0.5109, 0.1782, 0.464], ["O", 0.7655, 0.4477, 0.7012], ["Ga", 0.1346, 0.4097, 0.4117], ["Ga", 0.263, 0.462, 0.1464], ["O", 0.5781, 0.8144, 0.8455], ["O", 0.0934, 0.3298, 0.7943], ["O", 0.1937, 0.4302, 0.9884], ["O", 0.8698, 0.0222, 0.946], ["Ga", 0.9279, 0.5902, 0.3385], ["O", 0.7722, 0.735, 0.7201], ["O", 0.6537, 0.946, 0.0369], ["Lu", 0.1345, 0.5697, 0.6055], ["Ga", 0.3732, 0.7314, 0.1455], ["O", 0.3479, 0.6618, 0.4302], ["O", 0.9237, 0.9088, 0.4805], ["O", 0.5655, 0.3334, 0.5823], ["Ga", 0.169, 0.2694, 0.9298], ["Ga", 0.5271, 0.3568, 0.2404], ["O", 0.9082, 0.9643, 0.7155], ["Ga", 0.5306, 0.6579, 0.9088], ["O", 0.1417, 0.0817, 0.6134], ["O", 0.1793, 0.3827, 0.2545], ["Ga", 0.28, 0.5477, 0.899], ["O", 0.9736, 0.5652, 0.7261], ["O", 0.0937, 0.5674, 0.4034], ["O", 0.2556, 0.4376, 0.5349], ["O", 0.2364, 0.2044, 0.1084], ["Lu", 0.7975, 0.5083, 0.1074], ["Ga", 0.885, 0.4774, 0.5868], ["O", 0.4082, 0.4031, 0.1321], ["O", 0.7781, 0.1552, 0.1258], ["O", 0.0271, 0.4031, 0.5545], ["Lu", 0.6639, 0.7629, 0.1386], ["O", 0.5506, 0.3109, 0.8406], ["Lu", 0.0572, 0.0599, 0.4341], ["Ga", 0.3086, 0.9576, 0.3168], ["O", 0.8981, 0.4414, 0.2601], ["O", 0.7657, 0.1961, 0.7503], ["O", 0.781, 0.399, 0.4698], ["O", 0.1243, 0.7588, 0.6399], ["O", 0.9003, 0.163, 0.4585], ["Ga", 0.1379, 0.7659, 0.8118], ["O", 0.6016, 0.7803, 0.4582], ["Ga", 0.5006, 0.9203, 0.9538], ["Ga", 0.6007, 0.9251, 0.4002], ["O", 0.436, 0.1108, 0.6298], ["Ga", 0.5198, 0.9878, 0.6957], ["O", 0.2071, 0.898, 0.4341], ["Ga", 0.4219, 0.196, 0.7818], ["O", 0.5102, 0.708, 0.2345], ["O", 0.2763, 0.8379, 0.2116], ["O", 0.5515, 0.5776, 0.5444], ["O", 0.4059, 0.26, 0.3296], ["Lu", 0.4157, 0.472, 0.6499], ["O", 0.8583, 0.3935, 0.9517], ["O", 0.1454, 0.2433, 0.4217], ["Lu", 0.7733, 0.5886, 0.828], ["O", 0.5696, 0.5882, 0.7662], ["O", 0.9494, 0.0124, 0.2397], ["O", 0.4338, 0.5202, 0.9423], ["O", 0.4421, 0.7633, 0.0046], ["Lu", 0.1662, 0.274, 0.6274], ["O", 0.8936, 0.6256, 0.5013], ["O", 0.2526, 0.6191, 0.1659], ["Ga", 0.2505, 0.2368, 0.2845], ["O", 0.676, 0.6328, 0.9941], ["O", 0.2105, 0.9111, 0.8062], ["Ga", 0.633, 0.4532, 0.485], ["O", 0.099, 0.9312, 0.027], ["O", 0.6529, 0.0601, 0.4828], ["O", 0.6305, 0.2388, 0.3086], ["Lu", 0.0466, 0.9983, 0.8514], ["O", 0.2946, 0.1741, 0.8896], ["Lu", 0.2529, 0.9233, 0.6226], ["Lu", 0.1982, 0.7163, 0.3397], ["O", 0.915, 0.6086, 0.9871]]}, "run_times": ["r²SCAN and HSE06 on the channel's crystal in our DFT code (8 atoms): 8 s on 16 vCPUs (Intel Xeon).", "melt, quench and vibrations of the glass with PET-MAD, 6 runs (110 atoms): 928 to 1,923 s each on 4 vCPUs (Intel Xeon).", "r²SCAN relaxation of the glass in our DFT code, 6 runs (110 atoms): 192 to 613 s each on 16 vCPUs (AMD EPYC, Intel Xeon).", "levels of the glass in our DFT code, once with HSE06 and twice with dielectric-dependent PBE0, 6 runs (110 atoms): 527 to 960 s each on 16 vCPUs (AMD EPYC, Intel Xeon).", "melt and quench of the insulator on the channel with PET-MAD, 10 runs (285 atoms): 599 to 1,773 s each on 16 vCPUs (AMD EPYC, Intel Xeon).", "r²SCAN relaxation of the stack in our DFT code, 10 runs (381 atoms): 177 to 664 s each on 16 vCPUs (AMD EPYC, Intel Xeon)."]}